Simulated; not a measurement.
{"material": "amorphous SiO₂/largely crystalline HfO₂ with an oxide layer of 75% Al and 25% Lu", "family": "dipole layers between amorphous silica and largely crystalline hafnia", "design": {"dopant": "Al", "codopant": "Lu", "share": 25}, "added_cations_1e14_per_cm2": {"Al": 5.44, "Lu": 1.81}, "method": "Learned potentials made this structure. NEP89 quenched the two films, and PET-MAD relaxed them, and then, with every mass set to 25 u, melted the middle of the stack at 5000 K, held it at 3200 K for 4.5 ps, cooled it to 1400 K in 9 ps and then to 100 K, and relaxed it. r²SCAN at 500 eV (PAW, Γ point, dipole correction) then relaxed it for up to 12 steps, towards 0.12 eV/Å. Atoms tagged 0 stayed where the potentials put them, and those tagged 2 moved as one body. The undoped stacks' and crystalline oxides' values were calculated beforehand in the DFT code, with the same PAW files. A threshold shift is the vacuum step of a blank, which is the same stack with a layer of HfO₂, less this stack's.", "check_against_measurements": "This method missed its check: for six elements, differences between mean shifts were 0.32 V off, where 0.25 was allowed and predicting no change gives 0.44. That supports a large change's direction, and not its size. The other quantities are unchecked. Measured with Al alone, in other stacks: +40 mV for each 10¹⁴/cm² (Suarez-Segovia et al., IEEE Electron Device Letters), and +0.12 V for 0.56 nm of its oxide (Zheng et al., IEEE Transactions on Electron Devices, 2022). No measured shift was compared for Lu.", "limits": "There is no silicon channel, gate metal or fixed charge, and the layer was put at the interface by hand. The potentials have no explicit long-range electrostatics. PET-MAD's energies favour large dipoles more than r²SCAN's do, so it probably exaggerates differences between layers. The slab's free faces can set its gap. The melt's height is fixed by an assumed volume for each oxide, which the added thickness mostly repeats.", "note": "This is one small glass. Its step scatters from glass to glass by 0.6 to 1.2 V, depending on the layer, so only the mean of many is a prediction. A state's shares are as the DFT code divides it among the atoms, and another division would give other shares.", "zero_of_the_shifts": "The blank only adds HfO₂ to HfO₂, which should shift nothing, yet its vacuum step lies 0.26 ± 0.05 V from that of the stack with no layer, for an unknown cause. So the zero of these shifts is unsure by about that much, and those from the blank were mostly more negative than the measured ones. This layer's mean shift is negative from the blank and positive from the stack with no layer, so the calculation doesn't show which way it moves a threshold.", "threshold_shift_of_all_cells_V": {"mean": -0.041, "standard_error": 0.077, "cells": 127, "mean_from_the_stack_with_no_layer": 0.223}, "r2SCAN": {"vacuum_step_hafnia_less_silica_eV": 1.109, "slab_gap_eV": 2.779, "highest_filled_state_shares": {"O": 0.95, "Si": 0.0, "Hf": 0.05, "Lu": 0.0, "Al": 0.0}, "lowest_empty_state_shares": {"O": 0.64, "Si": 0.36, "Hf": 0.0, "Lu": 0.0, "Al": 0.0}, "threshold_shift_V": -2.971, "largest_force_left_eV_per_angstrom": 0.095, "dopants": {"Al": {"effective_coordination_number": 4.06, "oxygen_bond_angstrom": 1.779, "share_of_its_oxygens_on_Si": 0.25, "share_of_its_oxygens_on_Hf": 0.65}, "Lu": {"effective_coordination_number": 4.51, "oxygen_bond_angstrom": 2.21, "share_of_its_oxygens_on_Si": 0.1, "share_of_its_oxygens_on_Hf": 0.9}}, "Si_O_Si_bridges": 42, "oxygens_on_one_Si": 11, "O_O_bonds": 0}, "structure_from_the_learned_potentials": {"cell_angstrom": [10.5, 10.5, 29.0], "elements": "O O O O Si O Si O O O O O Si O O Si Si Si O Si Si O O O Si O Si O O Si O O O Si O O O O O Si Si O O Si O O O O O Si Si O O O O O O Si Si O Si O O O Si Si O O Si O O Si O Hf Hf O O O O O O O O O O O O Hf O O Hf Hf O O O Hf Hf O O Hf O Hf Hf O Hf Hf Hf Hf O O Hf O Hf O O O O O O O O O O Hf O O O O Hf Hf Hf Hf O O O O Hf O Hf O O Hf O O O Lu O O Al O O Al O Al O Al Al O Lu O Al O O O", "tags": "01001111001000010100011011110001001000001110110010001011111100011010110121211222221112211222122211121112112111222212111121112122211212222221211111111111111111111111", "positions_angstrom": [[7.958, 3.794, 7.806], [6.238, 8.619, 10.188], [5.118, 6.359, 5.506], [9.864, 5.05, 6.255], [3.015, 9.338, 9.816], [0.444, 2.986, 9.573], [2.687, 4.06, 11.499], [5.302, 1.425, 14.14], [9.252, 0.925, 7.957], [0.346, 1.408, 5.824], [3.228, 2.91, 12.461], [6.62, 9.999, 7.82], [1.799, 3.466, 8.768], [5.679, 4.941, 7.594], [5.818, 0.955, 5.647], [0.41, 7.736, 12.06], [1.825, 1.175, 6.502], [5.963, 8.67, 11.835], [1.164, 7.209, 6.713], [4.845, 2.131, 6.197], [5.746, 4.946, 5.962], [6.527, 3.369, 9.843], [6.621, 2.142, 12.037], [1.703, 10.051, 6.507], [3.426, 4.897, 15.929], [4.802, 7.648, 12.504], [8.18, 6.769, 12.183], [7.292, 5.641, 12.906], [5.318, 7.782, 7.835], [0.31, 5.913, 7.287], [3.46, 8.271, 6.161], [4.175, 6.045, 14.94], [8.858, 8.914, 8.986], [5.643, 9.071, 8.769], [2.335, 10.293, 10.893], [2.117, 8.838, 8.586], [7.311, 4.863, 5.497], [4.976, 3.59, 5.445], [1.847, 2.175, 7.79], [2.095, 8.552, 6.987], [9.427, 7.434, 9.594], [0.054, 9.267, 12.271], [5.55, 10.171, 12.193], [9.296, 1.217, 6.328], [9.719, 6.845, 12.746], [2.946, 3.722, 9.873], [4.357, 10.012, 9.087], [9.771, 6.56, 8.312], [8.325, 6.71, 10.535], [6.4, 3.652, 8.278], [5.002, 7.804, 6.235], [8.697, 2.614, 5.751], [0.297, 7.532, 10.437], [8.28, 0.032, 5.778], [7.816, 0.912, 10.048], [7.767, 0.244, 13.353], [3.46, 5.484, 11.743], [8.372, 10.457, 8.895], [6.341, 0.873, 13.033], [3.455, 7.894, 10.442], [6.719, 10.214, 6.182], [3.318, 1.574, 5.924], [5.481, 2.404, 7.707], [8.847, 3.325, 11.05], [10.474, 3.155, 11.092], [8.514, 4.124, 6.309], [1.866, 1.038, 16.604], [6.064, 8.851, 5.558], [7.509, 2.453, 10.761], [7.354, 8.153, 12.457], [1.253, 4.799, 8.019], [3.382, 7.089, 11.841], [6.329, 2.44, 21.731], [9.091, 9.512, 19.398], [7.794, 2.437, 23.124], [2.216, 8.839, 15.837], [10.323, 4.239, 20.026], [1.076, 5.94, 21.734], [1.076, 9.444, 21.731], [1.079, 2.443, 21.741], [9.052, 9.453, 21.533], [3.84, 7.694, 23.49], [4.391, 5.023, 17.314], [7.613, 6.061, 17.889], [3.576, 3.471, 15.204], [6.646, 4.185, 23.553], [3.803, 9.454, 21.534], [1.173, 0.661, 18.348], [5.038, 9.786, 17.377], [3.838, 4.192, 23.5], [5.216, 7.688, 22.024], [7.799, 5.937, 23.122], [8.008, 0.775, 18.902], [1.401, 7.692, 23.543], [9.054, 2.441, 21.541], [5.21, 0.69, 22.023], [6.448, 4.271, 18.04], [2.856, 0.99, 19.267], [7.645, 8.67, 18.364], [10.46, 0.693, 22.026], [5.488, 2.432, 17.866], [8.18, 7.857, 16.684], [1.41, 7.861, 17.6], [6.652, 7.688, 23.549], [3.68, 5.934, 19.17], [4.124, 9.522, 19.235], [7.799, 9.442, 23.12], [4.155, 2.448, 19.395], [0.302, 2.548, 18.287], [1.868, 5.362, 16.161], [2.548, 5.94, 23.12], [6.326, 9.439, 21.734], [2.547, 2.441, 23.128], [9.086, 4.192, 23.497], [2.686, 3.869, 19.084], [1.394, 0.69, 23.552], [9.56, 4.423, 15.209], [10.204, 5.096, 17.821], [1.72, 6.214, 18.886], [10.409, 9.497, 17.828], [9.086, 0.689, 23.498], [9.888, 7.618, 19.8], [5.12, 4.369, 19.77], [9.012, 5.772, 19.37], [6.643, 0.69, 23.549], [0.09, 0.129, 14.461], [3.836, 0.693, 23.496], [1.398, 4.194, 23.555], [10.464, 7.693, 22.021], [9.038, 2.49, 19.341], [1.205, 0.324, 12.502], [10.462, 4.189, 22.029], [8.066, 3.072, 17.567], [9.053, 5.943, 21.537], [9.09, 7.694, 23.49], [3.806, 5.938, 21.537], [2.547, 9.445, 23.118], [3.803, 2.445, 21.542], [5.211, 4.186, 22.028], [10.271, 0.692, 19.959], [6.327, 5.936, 21.738], [6.145, 5.714, 14.551], [4.751, 7.66, 19.874], [8.068, 9.665, 15.9], [0.171, 1.822, 11.96], [4.33, 8.28, 16.023], [1.946, 7.437, 12.557], [6.765, 4.325, 15.747], [1.022, 4.24, 18.694], [6.509, 7.344, 15.545], [7.753, 4.162, 19.697], [8.355, 3.378, 15.834], [10.134, 7.199, 16.369], [0.065, 5.447, 16.13], [5.194, 0.644, 19.942], [8.824, 0.269, 14.728], [3.692, 2.172, 14.022], [1.04, 4.277, 11.677], [6.808, 0.756, 17.172], [2.145, 9.22, 18.858], [1.626, 10.459, 15.336], [2.595, 0.688, 13.968], [3.502, 7.424, 17.638], [8.176, 1.696, 15.503]]}, "structure_after_r2SCAN": {"cell_angstrom": [10.5, 10.5, 29.0], "elements": "O O O O Si O Si O O O O O Si O O Si Si Si O Si Si O O O Si O Si O O Si O O O Si O O O O O Si Si O O Si O O O O O Si Si O O O O O O Si Si O Si O O O Si Si O O Si O O Si O Hf Hf O O O O O O O O O O O O Hf O O Hf Hf O O O Hf Hf O O Hf O Hf Hf O Hf Hf Hf Hf O O Hf O Hf O O O O O O O O O O Hf O O O O Hf Hf Hf Hf O O O O Hf O Hf O O Hf O O O Lu O O Al O O Al O Al O Al Al O Lu O Al O O O", "tags": "01001111001000010100011011110001001000001110110010001011111100011010110121211222221112211222122211121112112111222212111121112122211212222221211111111111111111111111", "positions_angstrom": [[7.958, 3.794, 7.806], [6.3, 8.666, 10.169], [5.118, 6.359, 5.506], [9.864, 5.05, 6.255], [3.037, 9.312, 9.816], [0.452, 2.989, 9.571], [2.762, 4.07, 11.494], [5.487, 1.448, 14.172], [9.252, 0.925, 7.957], [0.346, 1.408, 5.824], [3.318, 2.942, 12.472], [6.62, 9.999, 7.82], [1.799, 3.466, 8.768], [5.679, 4.941, 7.594], [5.818, 0.955, 5.647], [0.522, 7.804, 12.05], [1.825, 1.175, 6.502], [6.081, 8.698, 11.828], [1.164, 7.209, 6.713], [4.845, 2.131, 6.197], [5.746, 4.946, 5.962], [6.559, 3.375, 9.84], [6.706, 2.181, 12.055], [1.703, 10.051, 6.507], [3.905, 5.003, 15.972], [4.885, 7.708, 12.407], [8.309, 6.794, 12.206], [7.484, 5.663, 12.975], [5.318, 7.782, 7.835], [0.31, 5.913, 7.287], [3.46, 8.271, 6.161], [4.606, 6.164, 14.967], [8.858, 8.914, 8.986], [5.643, 9.071, 8.769], [2.41, 10.27, 10.906], [2.117, 8.838, 8.586], [7.311, 4.863, 5.497], [4.976, 3.59, 5.445], [1.847, 2.175, 7.79], [2.095, 8.552, 6.987], [9.469, 7.447, 9.607], [0.201, 9.331, 12.3], [5.757, 10.196, 12.253], [9.296, 1.217, 6.328], [9.848, 6.901, 12.736], [2.967, 3.705, 9.854], [4.357, 10.012, 9.087], [9.771, 6.56, 8.312], [8.4, 6.693, 10.553], [6.4, 3.652, 8.278], [5.002, 7.804, 6.235], [8.697, 2.614, 5.751], [0.346, 7.606, 10.42], [8.28, 0.032, 5.778], [7.859, 0.941, 10.059], [7.996, 0.378, 13.403], [3.546, 5.491, 11.679], [8.405, 10.464, 8.934], [6.533, 0.914, 13.083], [3.503, 7.847, 10.353], [6.719, 10.214, 6.182], [3.318, 1.574, 5.924], [5.481, 2.404, 7.707], [8.91, 3.343, 11.056], [10.539, 3.16, 11.113], [8.514, 4.124, 6.309], [2.323, 1.191, 16.491], [6.064, 8.851, 5.558], [7.565, 2.488, 10.77], [7.478, 8.18, 12.434], [1.253, 4.799, 8.019], [3.485, 7.094, 11.786], [7.032, 2.609, 21.766], [9.759, 9.727, 19.429], [8.497, 2.606, 23.158], [2.648, 8.941, 15.924], [11.006, 4.422, 20.07], [1.779, 6.109, 21.769], [1.78, 9.614, 21.765], [1.782, 2.612, 21.775], [9.755, 9.622, 21.568], [4.543, 7.863, 23.524], [4.962, 5.124, 17.28], [8.199, 6.266, 18.002], [4.0, 3.607, 15.163], [7.349, 4.354, 23.588], [4.506, 9.623, 21.569], [1.822, 0.863, 18.318], [5.573, 9.875, 17.426], [4.542, 4.361, 23.535], [5.919, 7.857, 22.059], [8.502, 6.106, 23.157], [8.69, 0.981, 19.017], [2.104, 7.862, 23.577], [9.758, 2.61, 21.576], [5.913, 0.859, 22.058], [7.145, 4.393, 18.118], [3.59, 1.148, 19.083], [8.248, 8.976, 18.382], [11.163, 0.862, 22.06], [6.212, 2.559, 17.959], [8.665, 7.955, 16.761], [1.914, 7.999, 17.773], [7.355, 7.857, 23.584], [4.333, 6.078, 19.21], [4.715, 9.676, 19.308], [8.502, 9.611, 23.154], [4.837, 2.612, 19.446], [1.022, 2.759, 18.33], [2.37, 5.458, 16.271], [3.252, 6.109, 23.154], [7.029, 9.608, 21.769], [3.25, 2.61, 23.163], [9.789, 4.361, 23.531], [3.364, 4.026, 19.159], [2.098, 0.859, 23.587], [10.136, 4.508, 15.257], [10.814, 5.292, 17.894], [2.352, 6.312, 18.997], [11.021, 9.726, 17.819], [9.789, 0.858, 23.533], [10.596, 7.804, 19.723], [5.803, 4.545, 19.782], [9.662, 5.938, 19.443], [7.346, 0.859, 23.583], [0.402, 0.171, 14.486], [4.54, 0.862, 23.531], [2.101, 4.363, 23.589], [11.167, 7.862, 22.056], [9.753, 2.681, 19.389], [1.375, 0.386, 12.561], [11.166, 4.359, 22.063], [8.819, 3.285, 17.642], [9.756, 6.112, 21.572], [9.794, 7.863, 23.525], [4.509, 6.107, 21.572], [3.25, 9.614, 23.153], [4.506, 2.614, 21.577], [5.914, 4.356, 22.063], [10.99, 0.864, 19.977], [7.03, 6.105, 21.772], [6.56, 5.735, 14.75], [5.398, 7.816, 19.891], [8.458, 9.718, 15.883], [0.271, 1.83, 11.963], [4.788, 8.417, 16.072], [2.057, 7.456, 12.502], [7.371, 4.402, 15.878], [1.71, 4.473, 18.738], [6.979, 7.395, 15.642], [8.43, 4.319, 19.773], [8.945, 3.452, 15.898], [10.601, 7.337, 16.404], [0.576, 5.587, 16.188], [5.858, 0.769, 19.967], [9.124, 0.359, 14.74], [3.905, 2.237, 14.048], [1.115, 4.287, 11.656], [7.374, 0.716, 17.381], [2.719, 9.374, 18.955], [1.969, 10.493, 15.36], [2.852, 0.715, 13.92], [4.02, 7.543, 17.691], [8.626, 1.782, 15.604]]}, "run_times": ["melt and quench of 2 cells with the learned potential PET-MAD, 64 runs (164 atoms): 2,126 to 6,002 s each on 4 vCPUs (AMD EPYC, Intel Xeon).", "r²SCAN relaxation, 128 runs (164 atoms): 113 to 1,000 s each on 16 vCPUs (AMD EPYC, Intel Xeon).", "HSE06 single point, 4 runs (164 atoms): 379 to 558 s each on 16 vCPUs (AMD EPYC)."]}